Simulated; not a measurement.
{"formula": "Ba2Pd3PtSb4", "space_group": "P-4m2", "property": "orbital make-up of the electronic states", "method": {"name": "r²SCAN, with Löwdin's projections of the states", "program": "our DFT code", "known_error": "In our tests on 61 crystals, our DFT code and VASP agreed within 0.05 eV on a centre and 1 point on a share nine times in ten, but another choice of orbitals often changes a share by 10 to 60% of itself, and typically moves a centre by 0.1 eV, or by 0.3 for an early metal's d and 0.7 for a metal's p."}, "notes": ["Our DFT code projects the states on free atoms' orbitals, made orthogonal by Löwdin's method, and our own script averages over energy, so counts and shares are approximate.", "A shell's centre is the mean energy of the middle 80% of its filled states, over all its element's atoms, and its marks are the means around their 10% and 90% points. Its count includes its share of the bonds, so a formally empty shell has one too.", "Energies are from the Fermi level, and states are counted down to −12 eV, or −17 for Ba 5p, Sb 5s and Sb 5p. A shell may have gaps between its marks, so its centre is a mean and needn't be a level. Weight in a distant band can pull a mark far out, and the centre too.", "Densities of states are of both spins, and are converged to about 5%, except beside narrow peaks and in dips. Those at the Fermi level are averaged over about 0.1 eV, so beside a steep edge they take in its tail.", "The rest of the states lies in shells that aren't named, such as most elements' outer s, or in no orbital, as between the atoms. Most metals' empty p shells aren't projected on, so their neighbours' counts and shares take in part of that weight.", "The empty d shell of Ba is projected on for the shares, and not for the counts.", "The d shell of Ba is wide enough to take in part of the neighbours' states, so its weight at the Fermi level can be too high.", "These states are calculated without spin–orbit coupling, which would split Ba 5p, Pt 5d and Sb 5p."], "structure": {"cell": {"a": 4.776, "c": 10.753}, "sites": [["Ba", "2g", 0, 0.5, 0.2446], ["Pd", "1a", 0, 0, 0], ["Pd", "2g", 0, 0.5, 0.6236], ["Pt", "1b", 0.5, 0.5, 0], ["Sb", "1c", 0.5, 0.5, 0.5], ["Sb", "1d", 0, 0, 0.5], ["Sb", "2g", 0, 0.5, 0.8787]], "relaxed_in": "r²SCAN", "starting_structure": "a calculated one from the Alexandria database"}, "values": {"filled_shells": {"Ba 5p": {"electrons_per_atom": 6.0, "centre_eV": -13.5, "lower_mark_eV": -13.7, "upper_mark_eV": -12.7}, "Pd 4d": {"electrons_per_atom": 9.4, "centre_eV": -3.19, "lower_mark_eV": -4.6, "upper_mark_eV": -1.7}, "Pt 5d": {"electrons_per_atom": 9.2, "centre_eV": -3.17, "lower_mark_eV": -4.7, "upper_mark_eV": -1.4}, "Sb 5s": {"electrons_per_atom": 1.7, "centre_eV": -9.56, "lower_mark_eV": -10.9, "upper_mark_eV": -3.8}, "Sb 5p": {"electrons_per_atom": 3.7, "centre_eV": -3.22, "lower_mark_eV": -5.7, "upper_mark_eV": -0.6}}, "states_at_the_fermi_level_per_eV_per_atom": 0.51, "mean_states_per_eV_per_atom_in_ranges_from_the_fermi_level": {"−1.5 to 0 eV": 0.58, "−0.3 to 0 eV": 0.54, "0 to 0.3 eV": 0.47, "0 to 1.5 eV": 0.36}, "shares_at_the_fermi_level_percent": {"Sb 5p": 43, "Ba 5d": 19, "Pd 4d": 18, "Pt 5d": 10, "Sb 5s": 4, "the rest": 7}, "states_at_the_fermi_level_per_eV_per_atom_of_its_element": {"Ba 5d": 0.48, "Pd 4d": 0.31, "Pt 5d": 0.49, "Sb 5s": 0.05, "Sb 5p": 0.55}}, "ground_state": {"method": "r²SCAN", "program": "our DFT code", "energy_above_hull_meV_per_atom": 13, "magnetic_order": "none"}, "notes_on_the_results": {"notes": ["Within 1.5 eV of the Fermi level the density of states, per eV and atom and averaged over about 0.1 eV, is highest (0.71) at −1.20 eV. Within 1.5 eV of the Fermi level it is lowest (0.22) at the upper end of that range."]}, "run_times": {"this_property": ["Our DFT code, r²SCAN single point with density of states, 2 runs (10 atoms, 256 k-points, 1,176-point k-mesh for the density of states): 39 to 40 s each on 16 vCPUs (AMD EPYC).", "Of these, the runs added for the analysis of the shells (methods run: r²SCAN) used 10 vCPU-minutes.", "Of these, the runs added for the analysis of the Fermi level (methods run: r²SCAN) used 11 vCPU-minutes.", "A calculation may also rest on runs that weren't added for it."]}}